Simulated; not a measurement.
{"material": "amorphous SiO₂/largely crystalline HfO₂ with an oxide layer of 75% La and 25% Al", "family": "dipole layers between amorphous silica and largely crystalline hafnia", "design": {"dopant": "La", "codopant": "Al", "share": 25}, "added_cations_1e14_per_cm2": {"Al": 1.81, "La": 5.44}, "method": "Learned potentials made this structure. NEP89 quenched the two films, and PET-MAD relaxed them, and then, with every mass set to 25 u, melted the middle of the stack at 5000 K, held it at 3200 K for 4.5 ps, cooled it to 1400 K in 9 ps and then to 100 K, and relaxed it. r²SCAN at 500 eV (PAW, Γ point, dipole correction) then relaxed it for up to 12 steps, towards 0.12 eV/Å. Atoms tagged 0 stayed where the potentials put them, and those tagged 2 moved as one body. The undoped stacks' and crystalline oxides' values were calculated beforehand in the DFT code, with the same PAW files. A threshold shift is the vacuum step of a blank, which is the same stack with a layer of HfO₂, less this stack's.", "check_against_measurements": "This method missed its check: for six elements, differences between mean shifts were 0.32 V off, where 0.25 was allowed and predicting no change gives 0.44. That supports a large change's direction, and not its size. The other quantities are unchecked. Measured with Al alone, in other stacks: +40 mV for each 10¹⁴/cm² (Suarez-Segovia et al., IEEE Electron Device Letters), and +0.12 V for 0.56 nm of its oxide (Zheng et al., IEEE Transactions on Electron Devices, 2022).", "limits": "There is no silicon channel, gate metal or fixed charge, and the layer was put at the interface by hand. The potentials have no explicit long-range electrostatics. PET-MAD's energies favour large dipoles more than r²SCAN's do, so it probably exaggerates differences between layers. The slab's free faces can set its gap. The melt's height is fixed by an assumed volume for each oxide, which the added thickness mostly repeats.", "note": "This is one small glass. Its step scatters from glass to glass by 0.6 to 1.2 V, depending on the layer, so only the mean of many is a prediction. A state's shares are as the DFT code divides it among the atoms, and another division would give other shares.", "zero_of_the_shifts": "The blank only adds HfO₂ to HfO₂, which should shift nothing, yet its vacuum step lies 0.26 ± 0.05 V from that of the stack with no layer, for an unknown cause. So the zero of these shifts is unsure by about that much, and those from the blank were mostly more negative than the measured ones.", "threshold_shift_of_all_cells_V": {"mean": -0.486, "standard_error": 0.073, "cells": 128, "mean_from_the_stack_with_no_layer": -0.221}, "r2SCAN": {"vacuum_step_hafnia_less_silica_eV": -0.668, "slab_gap_eV": 3.81, "highest_filled_state_shares": {"Si": 0.0, "O": 0.95, "Hf": 0.05, "La": 0.0, "Al": 0.0}, "lowest_empty_state_shares": {"Si": 0.0, "O": 0.47, "Hf": 0.5, "La": 0.02, "Al": 0.0}, "threshold_shift_V": -1.115, "largest_force_left_eV_per_angstrom": 0.107, "dopants": {"Al": {"effective_coordination_number": 3.93, "oxygen_bond_angstrom": 1.783, "share_of_its_oxygens_on_Si": 0.38, "share_of_its_oxygens_on_Hf": 0.5}, "La": {"effective_coordination_number": 5.24, "oxygen_bond_angstrom": 2.425, "share_of_its_oxygens_on_Si": 0.45, "share_of_its_oxygens_on_Hf": 0.55}}, "Si_O_Si_bridges": 41, "oxygens_on_one_Si": 14, "O_O_bonds": 0}, "structure_from_the_learned_potentials": {"cell_angstrom": [10.5, 10.5, 29.0], "elements": "Si Si Si O O Si O Si O O O O O Si O Si O Si O O O Si O O Si O O O O O Si Si Si O Si Si O Si O O O O Si O Si O O O O O Si Si O O O Si Si O O O Si O O Si O O O O O O O O O O Hf O Hf Hf Hf O O Hf O O O O O O Hf Hf O Hf Hf O O Hf Hf O O Hf Hf Hf O O O Hf O Hf O Hf Hf O O O O O Hf O O Hf O O O O O O O O O O Hf O O O O O Hf O O Hf O O O Hf La O La O La O La Al O La O O O Al O O La O O O", "tags": "01111111100001010101110111110010001100111110011111000000000100001001011121112222112112211221212212122121211122121112112211112121121122212122222111111111111111111111", "positions_angstrom": [[6.223, 4.49, 6.528], [5.686, 4.273, 9.529], [8.211, 2.881, 10.441], [3.866, 2.705, 12.6], [4.234, 6.933, 12.8], [1.419, 5.922, 10.459], [1.092, 4.884, 9.268], [7.439, 6.404, 14.907], [7.897, 6.38, 13.312], [4.187, 0.811, 5.878], [7.568, 8.087, 5.979], [6.368, 3.982, 8.056], [7.666, 4.291, 5.78], [4.859, 8.386, 12.32], [9.73, 7.758, 7.46], [8.2, 2.25, 13.55], [4.166, 2.169, 8.072], [8.694, 10.34, 12.07], [9.373, 4.705, 7.715], [7.453, 10.392, 10.958], [0.15, 7.412, 16.396], [10.273, 5.918, 15.957], [4.89, 8.663, 6.333], [6.012, 5.751, 15.132], [7.677, 7.688, 12.342], [5.413, 5.85, 9.719], [6.377, 8.477, 12.906], [8.896, 8.75, 12.489], [3.679, 10.112, 8.171], [10.27, 10.38, 7.188], [7.518, 0.194, 9.328], [9.988, 9.17, 8.202], [6.169, 7.696, 6.788], [6.127, 0.39, 8.353], [6.049, 7.328, 9.883], [3.67, 2.324, 11.04], [9.416, 6.224, 5.431], [9.2, 7.764, 5.926], [9.596, 3.613, 10.08], [2.079, 1.906, 10.95], [0.874, 5.387, 14.902], [0.276, 7.144, 10.647], [1.419, 8.267, 10.166], [8.571, 9.499, 8.879], [10.389, 3.931, 8.727], [5.053, 8.339, 10.676], [8.094, 1.718, 9.321], [6.887, 3.822, 10.534], [2.53, 7.065, 9.952], [7.382, 7.179, 10.831], [9.216, 4.729, 6.084], [3.746, 9.859, 6.551], [6.428, 7.874, 8.412], [5.076, 3.48, 5.923], [2.205, 9.547, 6.01], [0.645, 10.102, 5.855], [0.906, 2.618, 6.185], [0.977, 9.071, 8.822], [0.717, 1.18, 5.383], [4.334, 3.612, 10.204], [3.995, 2.358, 6.451], [5.842, 6.102, 6.49], [2.51, 2.918, 6.059], [4.596, 0.791, 8.834], [4.479, 1.031, 10.417], [0.59, 2.769, 7.805], [10.373, 3.712, 5.508], [1.781, 9.261, 11.378], [10.183, 8.895, 5.16], [3.929, 9.493, 13.004], [8.259, 0.557, 13.521], [1.744, 5.262, 11.883], [9.775, 4.583, 22.018], [4.645, 0.399, 20.018], [10.242, 2.006, 16.039], [3.174, 8.657, 15.442], [1.026, 0.448, 22.311], [6.274, 8.356, 23.408], [2.77, 3.11, 23.41], [6.274, 9.83, 22.019], [3.04, 3.327, 17.844], [10.314, 2.369, 19.877], [6.274, 1.858, 21.826], [5.059, 1.799, 16.552], [6.533, 9.81, 17.322], [4.522, 1.813, 23.783], [1.024, 1.818, 23.784], [6.421, 1.627, 18.717], [6.593, 3.308, 19.935], [9.774, 3.112, 23.411], [2.776, 9.833, 22.025], [8.332, 5.255, 18.256], [6.271, 3.108, 23.41], [6.873, 2.962, 14.047], [1.024, 7.066, 23.784], [9.777, 8.361, 23.412], [0.879, 6.808, 18.477], [2.775, 1.86, 21.825], [4.493, 5.768, 20.193], [4.524, 0.446, 22.31], [4.522, 5.695, 22.304], [6.38, 10.07, 19.325], [6.277, 7.106, 21.821], [4.605, 3.236, 19.802], [8.02, 1.813, 23.782], [9.414, 8.928, 19.946], [7.449, 5.355, 20.11], [0.976, 10.422, 18.125], [8.025, 7.063, 23.777], [1.024, 5.7, 22.308], [6.061, 6.949, 19.715], [1.02, 4.26, 23.837], [8.698, 3.419, 19.399], [1.328, 5.829, 20.118], [9.462, 9.719, 18.148], [4.523, 4.254, 23.832], [4.186, 1.682, 18.408], [9.426, 6.907, 18.954], [9.78, 1.862, 21.827], [2.775, 8.359, 23.41], [1.05, 8.628, 19.138], [1.425, 3.32, 20.04], [9.627, 2.763, 14.192], [8.179, 0.252, 20.249], [8.023, 4.256, 23.833], [0.211, 1.877, 17.967], [9.777, 9.833, 22.024], [2.609, 5.854, 17.764], [8.411, 2.463, 11.954], [6.273, 4.58, 22.018], [2.906, 4.552, 19.559], [0.639, 0.456, 20.095], [4.526, 7.061, 23.777], [2.773, 7.11, 21.824], [9.785, 7.112, 21.824], [2.838, 0.405, 17.572], [8.023, 5.695, 22.306], [7.506, 8.396, 19.943], [2.771, 4.582, 22.022], [8.024, 0.445, 22.311], [4.526, 9.503, 23.835], [8.023, 9.505, 23.836], [1.026, 9.508, 23.84], [2.373, 4.412, 16.279], [3.264, 0.494, 14.977], [10.082, 0.382, 11.484], [8.507, 9.688, 16.084], [8.23, 1.677, 16.336], [2.276, 7.672, 13.672], [7.32, 7.915, 15.415], [5.181, 7.913, 16.64], [1.321, 0.434, 11.746], [1.575, 2.723, 15.51], [1.405, 3.352, 13.154], [6.783, 6.527, 17.883], [5.032, 8.416, 18.914], [10.428, 4.95, 17.309], [6.716, 2.272, 17.019], [1.661, 0.865, 13.409], [8.658, 5.653, 15.742], [5.262, 4.542, 13.294], [6.809, 3.881, 17.816], [3.462, 4.616, 14.725], [0.324, 0.154, 16.029]]}, "structure_after_r2SCAN": {"cell_angstrom": [10.5, 10.5, 29.0], "elements": "Si Si Si O O Si O Si O O O O O Si O Si O Si O O O Si O O Si O O O O O Si Si Si O Si Si O Si O O O O Si O Si O O O O O Si Si O O O Si Si O O O Si O O Si O O O O O O O O O O Hf O Hf Hf Hf O O Hf O O O O O O Hf Hf O Hf Hf O O Hf Hf O O Hf Hf Hf O O O Hf O Hf O Hf Hf O O O O O Hf O O Hf O O O O O O O O O O Hf O O O O O Hf O O Hf O O O Hf La O La O La O La Al O La O O O Al O O La O O O", "tags": "01111111100001010101110111110010001100111110011111000000000100001001011121112222112112211221212212122121211122121112112211112121121122212122222111111111111111111111", "positions_angstrom": [[6.223, 4.49, 6.528], [5.698, 4.267, 9.529], [8.219, 2.861, 10.439], [3.847, 2.635, 12.577], [4.438, 6.755, 12.692], [1.526, 5.91, 10.399], [1.104, 4.878, 9.232], [7.608, 6.208, 14.763], [8.049, 6.23, 13.165], [4.187, 0.811, 5.878], [7.568, 8.087, 5.979], [6.368, 3.982, 8.056], [7.666, 4.291, 5.78], [4.948, 8.27, 12.306], [9.73, 7.758, 7.46], [8.267, 2.138, 13.536], [4.166, 2.169, 8.072], [8.745, 10.252, 11.98], [9.373, 4.705, 7.715], [7.449, 10.369, 10.944], [0.344, 7.175, 16.156], [10.408, 5.693, 15.742], [4.89, 8.663, 6.333], [6.172, 5.588, 14.996], [7.765, 7.579, 12.261], [5.411, 5.834, 9.7], [6.482, 8.357, 12.868], [8.965, 8.665, 12.381], [3.679, 10.112, 8.171], [10.27, 10.38, 7.188], [7.512, 0.188, 9.322], [9.988, 9.17, 8.202], [6.169, 7.696, 6.788], [6.127, 0.39, 8.353], [6.071, 7.298, 9.866], [3.672, 2.302, 11.006], [9.416, 6.224, 5.431], [9.2, 7.764, 5.926], [9.604, 3.602, 10.083], [2.089, 1.899, 10.835], [0.899, 5.165, 14.595], [0.407, 7.129, 10.669], [1.517, 8.25, 10.114], [8.571, 9.499, 8.879], [10.389, 3.931, 8.727], [5.11, 8.326, 10.664], [8.091, 1.712, 9.312], [6.898, 3.811, 10.538], [2.6, 7.038, 9.806], [7.438, 7.106, 10.748], [9.216, 4.729, 6.084], [3.746, 9.859, 6.551], [6.428, 7.874, 8.412], [5.076, 3.48, 5.923], [2.205, 9.547, 6.01], [0.645, 10.102, 5.855], [0.906, 2.618, 6.185], [0.977, 9.071, 8.822], [0.717, 1.18, 5.383], [4.358, 3.598, 10.209], [3.995, 2.358, 6.451], [5.842, 6.102, 6.49], [2.51, 2.918, 6.059], [4.596, 0.791, 8.834], [4.507, 1.018, 10.417], [0.59, 2.769, 7.805], [10.373, 3.712, 5.508], [1.96, 9.292, 11.226], [10.183, 8.895, 5.16], [4.039, 9.357, 13.027], [8.364, 0.455, 13.45], [1.905, 5.21, 11.788], [9.96, 4.352, 21.807], [4.837, 0.193, 19.813], [10.452, 1.786, 15.863], [3.306, 8.351, 15.432], [1.211, 0.217, 22.1], [6.46, 8.125, 23.197], [2.956, 2.878, 23.199], [6.46, 9.599, 21.808], [3.21, 3.131, 17.645], [10.478, 2.147, 19.673], [6.459, 1.626, 21.614], [5.216, 1.594, 16.351], [6.726, 9.608, 17.128], [4.708, 1.582, 23.572], [1.21, 1.587, 23.572], [6.6, 1.42, 18.495], [6.748, 3.091, 19.727], [9.96, 2.88, 23.199], [2.961, 9.602, 21.813], [8.483, 5.025, 18.06], [6.457, 2.877, 23.199], [6.94, 2.809, 14.091], [1.21, 6.835, 23.573], [9.963, 8.13, 23.201], [1.06, 6.589, 18.304], [2.96, 1.629, 21.614], [4.688, 5.532, 19.988], [4.71, 0.215, 22.099], [4.707, 5.463, 22.092], [6.566, 9.864, 19.121], [6.463, 6.875, 21.61], [4.774, 3.002, 19.605], [8.206, 1.582, 23.57], [9.598, 8.709, 19.751], [7.627, 5.13, 19.904], [1.167, 10.186, 17.95], [8.211, 6.832, 23.566], [1.209, 5.468, 22.096], [6.241, 6.744, 19.517], [1.206, 4.029, 23.626], [8.874, 3.194, 19.172], [1.482, 5.599, 19.93], [9.67, 9.488, 17.942], [4.708, 4.023, 23.62], [4.365, 1.468, 18.191], [9.604, 6.66, 18.715], [9.966, 1.631, 21.616], [2.96, 8.127, 23.199], [1.234, 8.398, 18.966], [1.591, 3.088, 19.842], [9.704, 2.676, 14.118], [8.38, 0.039, 20.034], [8.208, 4.024, 23.622], [0.405, 1.653, 17.771], [9.962, 9.602, 21.812], [2.787, 5.657, 17.634], [8.42, 2.423, 11.943], [6.459, 4.349, 21.807], [3.084, 4.333, 19.387], [0.813, 0.23, 19.896], [4.711, 6.83, 23.566], [2.958, 6.879, 21.612], [9.97, 6.881, 21.613], [3.012, 0.194, 17.393], [8.208, 5.464, 22.095], [7.702, 8.175, 19.744], [2.957, 4.351, 21.81], [8.21, 0.213, 22.099], [4.712, 9.272, 23.624], [8.208, 9.274, 23.625], [1.212, 9.277, 23.629], [2.453, 4.248, 16.177], [3.222, 0.237, 14.805], [10.102, 0.307, 11.334], [8.697, 9.506, 15.89], [8.433, 1.469, 16.168], [2.456, 7.095, 13.804], [7.55, 7.71, 15.271], [5.354, 7.735, 16.459], [1.343, 0.375, 11.596], [1.743, 2.578, 15.299], [1.324, 3.237, 12.967], [6.943, 6.3, 17.699], [5.22, 8.22, 18.745], [10.712, 4.699, 17.043], [6.88, 2.08, 16.777], [1.621, 0.821, 13.25], [8.795, 5.414, 15.606], [5.324, 4.403, 13.236], [6.96, 3.673, 17.602], [3.497, 4.857, 14.666], [0.588, -0.056, 15.83]]}, "run_times": ["melt and quench of 2 cells with the learned potential PET-MAD, 64 runs (164 atoms): 2,437 to 4,564 s each on 4 vCPUs (AMD EPYC, Intel Xeon).", "r²SCAN relaxation, 128 runs (164 atoms): 139 to 1,220 s each on 16 vCPUs (AMD EPYC, Intel Xeon).", "HSE06 single point, 4 runs (164 atoms): 522 to 1,167 s each on 16 vCPUs (AMD EPYC, Intel Xeon)."]}